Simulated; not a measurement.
{"formula": "IrPd4Al5", "space_group": "P4/mmm", "property": "Bader charges", "method": {"name": "r²SCAN, with Bader's analysis of the density", "program": "our DFT code", "known_error": "In our tests on over 100 crystals, our DFT code's and VASP's mean charges of an element differed by 0.01 e in the median, and by about 0.3 e at most, in perchlorates, where our DFT code's match a calculation with all the electrons."}, "notes": ["Sites are numbered by element in the order of the structure's list, and are given only where an element's atoms differ by 0.05 e or more.", "A Bader charge is not an oxidation state: in a salt it's usually smaller, and in an alloy it also counts how the atoms share the space.", "Our own script averages the atoms' charges, and gives any maximum of the density on a bond between two like atoms of a non-metal or metalloid to those atoms.", "Electrons between the atoms, as in an electride, count as an atom's unless the density has a maximum there.", "The values leave out spin–orbit coupling."], "structure": {"cell": {"a": 2.993, "c": 15.667}, "sites": [["Ir", "1a", 0, 0, 0], ["Pd", "2g", 0, 0, 0.1981], ["Pd", "2g", 0, 0, 0.4001], ["Al", "1d", 0.5, 0.5, 0.5], ["Al", "2h", 0.5, 0.5, 0.0976], ["Al", "2h", 0.5, 0.5, 0.2994]], "relaxed_in": "r²SCAN", "starting_structure": "a calculated one from the Alexandria database"}, "values": {"mean_charges_e": {"Ir": -2.52, "Pd": -1.78, "Al": 1.93}, "charges_of_unlike_sites_e": {"Pd1": -1.74, "Pd2": -1.83, "Al1": 1.84, "Al2": 2.1, "Al3": 1.81}, "mean_basin_volumes_Å3": {"Ir": 24.3, "Pd": 21.5, "Al": 6.0}}, "ground_state": {"method": "r²SCAN", "program": "our DFT code", "energy_above_hull_meV_per_atom": 34, "magnetic_order": "none"}, "run_times": {"this_property": ["Our DFT code, r²SCAN single point with Bader charges (10 atoms, 676 k-points): 29 s on 4 vCPUs (AMD EPYC)."]}}